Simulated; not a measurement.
{"formula": "MnFe2Co", "space_group": "I4/mmm", "property": "orbital make-up of the electronic states", "method": {"name": "r²SCAN, with Löwdin's projections of the states", "program": "our DFT code", "known_error": "In our tests on 61 crystals, our DFT code and VASP agreed within 0.05 eV on a centre and 1 point on a share nine times in ten, but another choice of orbitals often changes a share by 10 to 60% of itself, and typically moves a centre by 0.1 eV, or by 0.3 for an early metal's d and 0.7 for a metal's p."}, "notes": ["Our DFT code projects the states on free atoms' orbitals, made orthogonal by Löwdin's method, and our own script averages over energy, so counts and shares are approximate.", "A shell's centre is the mean energy of the middle 80% of its filled states, over all its element's atoms, and its marks are the means around their 10% and 90% points. Its count includes its share of the bonds, so a formally empty shell has one too.", "Energies are from the Fermi level, and states are counted down to −12 eV. A shell may have gaps between its marks, so its centre is a mean and needn't be a level. Weight in a distant band can pull a mark far out, and the centre too.", "Densities of states are of both spins, and are converged to about 5%, except beside narrow peaks and in dips. Those at the Fermi level are averaged over about 0.1 eV, so beside a steep edge they take in its tail.", "The rest of the states lies in shells that aren't named, such as most elements' outer s, or in no orbital, as between the atoms. Most metals' empty p shells aren't projected on, so their neighbours' counts and shares take in part of that weight.", "The remaining notes are on the crystal's structure and ground state.", "r²SCAN puts the magnetic metals Cr, Fe and Co too low in energy beside many of their compounds, so one that has been made can seem unstable, most of all where that element is among its competing phases.", "r²SCAN can give a metal moments that are too large, or that the real one lacks, and can choose the wrong order."], "structure": {"cell": {"a": 3.59, "c": 7.286}, "sites": [["Mn", "2a", 0, 0, 0], ["Fe", "4d", 0, 0.5, 0.25], ["Co", "2b", 0, 0, 0.5]], "relaxed_in": "r²SCAN", "starting_structure": "a calculated one from the Alexandria database"}, "values": {"filled_shells": {"Mn 3d": {"electrons_per_atom": 5.6, "centre_eV": -3.46, "lower_mark_eV": -4.9, "upper_mark_eV": -1.1}, "Fe 3d": {"electrons_per_atom": 6.7, "centre_eV": -2.86, "lower_mark_eV": -4.7, "upper_mark_eV": -0.9}, "Co 3d": {"electrons_per_atom": 7.9, "centre_eV": -2.28, "lower_mark_eV": -4.4, "upper_mark_eV": -0.8}}, "states_at_the_fermi_level_per_eV_per_atom": 0.53, "mean_states_per_eV_per_atom_in_ranges_from_the_fermi_level": {"−1.5 to 0 eV": 1.17, "−0.3 to 0 eV": 0.57, "0 to 0.3 eV": 0.53, "0 to 1.5 eV": 1.04}, "shares_at_the_fermi_level_percent": {"Fe 3d": 46, "Co 3d": 21, "Mn 3d": 16, "the rest": 17}, "states_at_the_fermi_level_per_eV_per_atom_of_its_element": {"Mn 3d": 0.35, "Fe 3d": 0.48, "Co 3d": 0.44}}, "ground_state": {"method": "r²SCAN", "program": "our DFT code", "energy_above_hull_meV_per_atom": 195, "magnetic_order": "ferrimagnetic"}, "notes_on_the_results": {"notes": ["Within 1.5 eV of the Fermi level the density of states, per eV and atom and averaged over about 0.1 eV, is highest (2.28) at the upper end of that range. Within 1.5 eV of the Fermi level it is lowest (0.42) at +0.60 eV."]}, "run_times": {"this_property": ["Our DFT code, r²SCAN single point with density of states (4 atoms, 11×11×11 k-mesh, 20×20×20 k-mesh for the density of states, spin-polarised): 21 s on 16 vCPUs (AMD EPYC)."]}}